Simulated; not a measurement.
{"formula": "LaCoB5O10", "space_group": "P2_1/c", "property": "refractive index and optical absorption", "method": {"name": "r²SCAN+U by independent particles, moved to HSE06's gap, without excitons, local fields, phonons or spin–orbit coupling", "program": "dft", "known_error": "We have no test on magnets, and in our tests on 54 other crystals with direct gaps over 1.2 eV, it missed the refractive index measured below the gap by 3% on average."}, "notes": ["In a magnet one shift for all transitions is crude, and those within an ion's own shell, which colour many such crystals, are missing. r²SCAN+U misplaces the f levels of La, so the transitions from or to them are unreliable.", "The onsets share the error of HSE06's gap. In our tests on 44 magnetic insulators of 3d metals, HSE06 missed the measured gap, mostly an edge of absorption, by 0.7 eV on average, and was usually too wide.", "The remaining notes are on the crystal's structure and ground state.", "In our tests on oxides, the gap in r²SCAN with a U missed measured ones by 0.5 eV on average, and was about as often too wide as too narrow.", "r²SCAN+U can choose the wrong magnetic order, or give one to a crystal that really has none."], "caution": "The crystal's structure or ground state is in some doubt; see the notes after the results.", "structure": {"cell": {"a": 8.801, "b": 7.631, "c": 12.674, "beta": 131.47}, "sites": [["La", "4e", 0.054, 0.1856, 0.2352], ["Co", "4e", 0.478, 0.5886, 0.8759], ["B", "4e", 0.0962, 0.6723, 0.6103], ["B", "4e", 0.1585, 0.5931, 0.0079], ["B", "4e", 0.2675, 0.0351, 0.0518], ["B", "4e", 0.3581, 0.583, 0.2677], ["B", "4e", 0.4896, 0.183, 0.9161], ["O", "4e", 0.032, 0.7195, 0.9924], ["O", "4e", 0.0836, 0.1085, 0.9145], ["O", "4e", 0.1202, 0.5387, 0.8913], ["O", "4e", 0.2193, 0.7222, 0.2418], ["O", "4e", 0.2268, 0.521, 0.6428], ["O", "4e", 0.3223, 0.535, 0.1392], ["O", "4e", 0.3171, 0.6251, 0.5098], ["O", "4e", 0.3278, 0.0786, 0.8149], ["O", "4e", 0.4383, 0.1538, 0.1274], ["O", "4e", 0.4404, 0.1552, 0.4336]], "relaxed_in": "r²SCAN+U (U = 2.3 eV on Co)", "starting_structure": "a measured one from the Crystallography Open Database"}, "values": {"refractive_index_at_long_wavelengths": 1.76, "electronic_permittivity": 3.11, "refractive_index_at_589_nm": 1.78, "refractive_index_at_589_nm_by_polarisation": {"at 12° from a": 1.76, "along b": 1.78, "at 53° from c": 1.8}, "birefringence_at_long_wavelengths": 0.041, "birefringence_at_589_nm": 0.043, "abbe_number": 66, "onset_of_direct_absorption_at_1_per_μm_eV": 5.16, "onset_above_band_gap_eV": 0.06, "onset_of_direct_absorption_at_10_per_μm_eV": 6.76, "direct_absorption_at_589_nm_per_μm": 0, "efficiency_of_an_ideal_solar_cell_0.5_μm_thick_by_direct_absorption_percent": 0.0}, "ground_state": {"method": "r²SCAN+U", "program": "dft", "energy_above_hull_meV_per_atom": 0, "magnetic_order": "ferromagnetic", "kind_of_order_is_decided_in_this_method": false}, "notes_on_the_results": {"notes": ["Every transition is moved up by 1.15 eV, which makes the least direct gap 5.10 eV, as in HSE06. That is also its band gap.", "The transition across r²SCAN+U's least direct gap, at Γ, is forbidden or nearly so: its Kane energy 2|p|²/m is under 0.01 eV. The first transition at that point whose mean Kane energy is 1 eV or more lies 2.74 eV higher.", "Some polarisation reaches 1 per μm at 5.13 eV, and each has done so by 5.84 eV. But they don't all reach it at once until 6.08 eV.", "Up to 12 eV, the mean ε₂, smoothed, has a peak of 3.7 at 10.9 eV.", "The remaining notes are on the crystal's structure and ground state.", "The magnetic order is undecided, since the lowest states are too close to rank with confidence."]}, "run_times": {"this_property": ["HSE06 single point with band energies (68 atoms, 12 k-points, bands at 8 k-points, spin-polarised): 3.1 min on 32 vCPUs (AMD EPYC).", "r²SCAN+U single point with independent-particle optics, 2 runs (68 atoms, 75 k-points, spin-polarised): 5.3 min (1 k-point for the optics, 169 empty bands) and 46 min (227 empty bands) on 16 vCPUs (AMD EPYC).", "Together these used 15 vCPU-hours."]}}